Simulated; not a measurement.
{"formula": "La2Au3Al4Sb", "space_group": "P-4m2", "property": "Mössbauer parameters", "of": {"nucleus": "197Au"}, "method": {"name": "r²SCAN", "program": "dft", "known_error": "Those of linear gold(I) were 11 to 38% too small, and those of square-planar gold(III) up to 1.9 mm/s off, most of all where the measured one is near zero."}, "notes": ["Spin–orbit coupling is left out, which can move the gradients at and beside Au and Sb. In our tests it moved some heavy elements' by next to nothing, and Bi's in Bi₂Se₃ by over half.", "The line was fitted to shifts from −1.47 to +2.45 mm/s, so one outside that range may be further off."], "structure": {"cell": {"a": 4.522, "c": 10.535}, "sites": [["La", "2g", 0, 0.5, 0.256], ["Au", "1a", 0, 0, 0], ["Au", "2g", 0, 0.5, 0.6225], ["Al", "1c", 0.5, 0.5, 0.5], ["Al", "1d", 0, 0, 0.5], ["Al", "2g", 0, 0.5, 0.856], ["Sb", "1b", 0.5, 0.5, 0]], "relaxed_in": "r²SCAN", "starting_structure": "a calculated one from the Alexandria database"}, "values": {"sites": {"Au1": {"isomer_shift_mm_per_s": null, "quadrupole_splitting_mm_per_s": -3.09, "Vzz_1e21_V_per_m2": -29.1, "asymmetry": 0, "Vzz_axis": "along c"}, "Au2": {"isomer_shift_mm_per_s": null, "quadrupole_splitting_mm_per_s": 0.54, "Vzz_1e21_V_per_m2": 5.08, "asymmetry": 0.13, "Vzz_axis": "along c (towards a neighbouring Al)"}}}, "ground_state": {"method": "r²SCAN", "program": "dft", "energy_above_hull_meV_per_atom": 115, "magnetic_order": "none"}, "notes_on_the_results": {"notes": ["The parameters are for atoms at rest. Velocities are for the γ ray of 77.3 keV. The splitting has the sign of eQVzz, for the ground level's tabulated quadrupole moment Q of +547 mb (Stone, IAEA, INDC(NDS)-0833, 2021). A site's number counts its element's sites in the structure's order.", "At Au1 the isomer shift comes out as +4.21 mm/s.", "At Au2 the isomer shift comes out as +5.06 mm/s.", "By Löwdin's projections in the DFT code, Au1's d orbitals hold 9.60 electrons, and dxy + dx²−y² − (dxz + dyz)/2 − dz² is +0.02, with z along the axis of Vzz; Au2's d orbitals hold 9.52 electrons, and dxy + dx²−y² − (dxz + dyz)/2 − dz² is 0.00, with z along the axis of Vzz. These counts move charge from anions to cations, so they compare only between sites with like neighbours, and to about 0.03 electron. A positive imbalance makes Vzz more positive, but uneven p orbitals, which aren't counted, often outweigh it.", "The isomer shift is against a source in Pt, from the density at the nucleus by a straight line that is fitted to the measured shifts of 12 sites. It misses those by nearly a fifth of their range, so the shift isn't given as a value."]}, "run_times": {"this_property": ["r²SCAN single point with electric field gradients (10 atoms, 1,960 k-points): 2.5 min on 4 vCPUs (Intel Xeon).", "r²SCAN single point with electric field gradients on a coarser k-mesh as a check (10 atoms, 864 k-points): 62 s on 4 vCPUs (Intel Xeon).", "r²SCAN single point (10 atoms, 384 k-points): 27 s on 4 vCPUs (AMD EPYC).", "Together these used 16 vCPU-minutes."]}}